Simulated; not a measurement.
{"formula": "GeSi3", "space_group": "P-4m2", "property": "a dopant's or impurity's charge states, levels and formation energy", "of": {"defect": "interstitial Co"}, "series": ["Guests between the atoms in GeSi3 (P-4m2)", "Co between the atoms in different crystals"], "results": {"r²SCAN": {"method": {"name": "r²SCAN supercell at one k-point, searched from several starting structures in PBEsol, corrected for its size, and set against HSE06's band edges, with the energies of the states that are stable or nearly so from a larger supercell of 96 atoms at four k-points", "program": "VASP 6.6.1 for the supercells and the alignment of the band edges, and our DFT code for the host's permittivities, gap in HSE06 and competing phases, with our own scripts for the search, the relaxations and the size correction", "known_error": "As it's run here, against 10 measured levels of interstitials (all in Si or Ge), this method was 0.08 eV off on average, or 7% of the gap (18% at worst), where guessing mid-gap is 27% off. Any that it didn't find in the gap (2) count as at its edge. That passed our mark. For impurities of all sorts it missed our pass mark in Ge, since it lacked over a fifth of the levels and it often mistook the change from one guest to another: 29 levels were 24% of the gap off on average, and mostly too high. The tests of the method as it's run here weren't blind: the calculation, and our rules for which values count, were refined after results on those cases had been seen, though nothing was fitted to them. Formation energies were checked only for 8 interstitial 3d metals in Si, and were 0.43 eV (16%) from measured ones on average, and mostly too low.", "formation_energies": "They are VASP's, all lowered by 0.03 eV, which is our DFT code's difference from it on single points at a charge of +1, each with its own elements. That is because VASP's PAW files here are lighter."}, "values": {"host_band_gap_in_HSE06_eV": 0.92, "stable_charges": [1, 0], "transition_levels": [{"charges": "+1/0", "above_valence_band_eV": 0.77, "below_conduction_band_eV": 0.15}], "formation_energy_with_fermi_level_at_valence_band_top_eV": {"+1": 2.13, "0": 2.9, "-1": 3.85, "-2": 5.53}, "formation_energy_with_fermi_level_in_mid_gap_eV": 2.6, "growth_for_these_energies": {"favours_the_defect": "most", "chemical_potentials_from_elements_at_0_K_eV": {"Co": -1.23}, "in_equilibrium_with": ["the phases into which the crystal would decompose, in its place", "elemental Si", "solid CoSi₂ from the Materials Project"]}, "unpaired_electrons": {"+1": 2, "0": 1}, "capture_of_a_carrier": {"check_of_the_relaxation_energy": {"method": "r²SCAN in VASP, on its own structures, corrected for each cell's size", "in_the_first_supercell_at_one_k_point_eV": 0.07, "in_96_atoms_with_four_k_points_eV": 0.06}, "charge_before": 0, "captures": "hole", "zero_phonon_line_eV": 0.77, "relaxation_energy_eV": 0.07, "mean_phonon_energy_meV": null, "huang_rhys_factor": null, "classical_barrier_to_nonradiative_capture_eV": null, "emission_peak_if_radiative_eV": 0.7, "emission_width_at_300_K_eV": 0.15}}, "bader_charges": {"method": "Bader's partition of r²SCAN's density in our DFT code, on VASP's structures and spins, in units of e. They are usually much smaller than formal charges.", "doubt": "For this defect, or for many in silicon, our DFT code warned of the partition, or left some electrons in basins without a nucleus. So all these charges may be far off.", "by_the_cell's_charge": {"+1": {"guest": 0.3, "nearest_neighbours": [{"element": "Ge", "count": 4, "mean_charge": -0.41, "in_the_perfect_crystal": -0.38}, {"element": "Si", "count": 6, "mean_charge": 0.02, "in_the_perfect_crystal": 0.13}]}, "0": {"guest": 0.1, "nearest_neighbours": [{"element": "Ge", "count": 4, "mean_charge": -0.43, "in_the_perfect_crystal": -0.38}, {"element": "Si", "count": 6, "mean_charge": 0.08, "in_the_perfect_crystal": 0.13}]}}}, "second_code": {"method": "Our DFT code repeated the stable states in r²SCAN as single points on VASP's structures and spins, with its own PAW files and its own energies of the elements. It then searched each for a lower electronic state, with the spin free and the atoms held. The structures, the band edges, any change in a larger supercell and any hydrogen-like estimate are taken from the first calculation, so those aren't checked.", "levels_above_valence_band": {"(+1/0)": {"VASP_eV": 0.77, "dft_eV": 0.8, "difference_as_percent_of_the_gap": 2.9}}, "formation_energy_from_the_elements_in_mid_gap": {"VASP_eV": 1.39, "dft_eV": 1.36, "difference_as_percent": -2.2}, "search_by_charge": {"+1": "It found no state more than 0.05 eV lower.", "0": "It found no state more than 0.05 eV lower."}}}, "HSE06": {"method": {"name": "HSE06 supercell at one k-point, with the atoms relaxed from where r²SCAN left them after a search in PBEsol, and corrected for its size, with r²SCAN's changes of energy in a larger supercell of 96 atoms at four k-points", "program": "Our DFT code, after the semilocal runs in VASP 6.6.1, with our own scripts for the search, the relaxations and the size correction", "known_error": "As it's run here, against 9 measured levels of interstitials (all in Si or Ge), this method was 0.13 eV off on average, or 12% of the gap (28% at worst), where guessing mid-gap is 26% off. Any that it didn't find in the gap (2) count as at its edge. That missed our pass mark, since it lacked over a fifth of the levels. It gave no value for 1 more. For impurities of all sorts it missed our pass mark in Ge, since it lacked over a fifth of the levels and it often mistook the change from one guest to another: 30 levels were 24% of the gap off on average, and mostly too high. The tests of the method as it's run here weren't blind: the calculation, and our rules for which values count, were refined after results on those cases had been seen, though nothing was fitted to them."}, "values": {"host_band_gap_eV": 0.91, "stable_charges": [1, 0], "further_charges_may_be_stable": true, "transition_levels": [{"charges": "+1/0", "above_valence_band_eV": null, "below_conduction_band_eV": null}]}}, "DD-RSH-CAM": {"method": {"name": "DD-RSH-CAM supercell at one k-point, with the atoms relaxed from where r²SCAN left them after a search in PBEsol, and corrected for its size, with r²SCAN's changes of energy in a larger supercell of 96 atoms at four k-points", "program": "Our DFT code, after the semilocal runs in VASP 6.6.1, with our own scripts for the search, the relaxations and the size correction", "known_error": "As it's run here, against 9 measured levels of interstitials (all in Si or Ge), this method was 0.23 eV off on average, or 20% of the gap (54% at worst), and mostly too high, where guessing mid-gap is 26% off. Any that it didn't find in the gap (2) count as at its edge. That missed our pass mark, since it lacked over a fifth of the levels. It gave no value for 1 more. For impurities of all sorts it missed our pass mark in Ge, since it lacked over a fifth of the levels and it often mistook the change from one guest to another: 30 levels were 23% of the gap off on average, and mostly too high. The tests of the method as it's run here weren't blind: the calculation, and our rules for which values count, were refined after results on those cases had been seen, though nothing was fitted to them."}, "values": {"host_band_gap_eV": 0.86, "stable_charges": [1, 0], "further_charges_may_be_stable": true, "transition_levels": [{"charges": "+1/0", "above_valence_band_eV": null, "below_conduction_band_eV": null}]}}}, "agreement": "The functionals r²SCAN, HSE06 and DD-RSH-CAM agree that this defect can turn positive (a donor level), and that it is stable at a charge of +1 and 0. A level counts here however deep it is, and needn't dope the crystal. Further charges may be stable in HSE06 and DD-RSH-CAM. No level has a value in two of them. Levels that aren't settled in HSE06 and DD-RSH-CAM are left out of this comparison, and may differ more. These results aren't independent: the hybrids start from r²SCAN's structures and spins, or from each other's, and try no other charge, and r²SCAN takes HSE06's band edges.", "formation_energy_from_the_elements_in_mid_gap": {"about": "The guest comes from its element at 0 K, and any atom that it replaces returns to its own, so no compound limits their chemical potentials. The Fermi level is in the middle of HSE06's gap, and each method has its own lowest charge there. The elements have r²SCAN's structures and magnetic orders in each method, but for weak moments and moves worth under 0.05 eV, and any change that r²SCAN found in a larger supercell is added in each. Unless it's noted otherwise, the r²SCAN and rev-vdW-DF2 values are VASP's, shifted by our DFT code's difference from it on single points in r²SCAN. The HSE06 value comes from the same code and supercells as its levels, with no dispersion forces. The rev-vdW-DF2 value comes from single points in VASP on r²SCAN's structures and spins, at each charge within 0.5 eV of the lowest in r²SCAN. HSE06's and rev-vdW-DF2's formation energies haven't been checked against measurements. The charge in mid-gap is +1 in r²SCAN, 0 in rev-vdW-DF2.", "r²SCAN": {"program": "VASP, shifted towards our DFT code", "charge": 1, "energy_eV": 1.36}, "HSE06": {"no_value": "It isn't settled in this method."}, "rev-vdW-DF2": {"program": "VASP, shifted towards our DFT code", "charge": 0, "energy_eV": 1.58}, "agreement": {"on_the_sign": "they agree", "spread_eV": 0.22, "spread_as_percent_of_the_mean_size": 15}}, "explaining_quantities": {"about": "These are for the first supercell, and the charges that came out stable, except those whose energy is only an estimate. Each functional relaxes from the last one's structure, and stops once it's predicted to gain under 8 meV more (16 in r²SCAN, after its first step), so distances may be a few hundredths of an Å off its own minimum, or still the last one's. One k-point can split bonds that should be equal, by as much as 6% for a soft centre in a narrow gap, and so a splitting of that size doesn't show a real distortion. A guest's move off its site may be false too. Orbitals are Kohn–Sham ones at the supercell's one k-point, which misses the band edges, and count from that functional's own valence-band top with no correction for the cell's charge, so they aren't transition levels. The nearest atoms needn't all be bonded.", "host_band_edges_on_r²SCAN's_structure_with_the_mean_potentials_aligned": {"r²SCAN": {"valence_band_top_eV": 0.0, "conduction_band_bottom_eV": 0.57}, "HSE06": {"valence_band_top_eV": -0.23, "conduction_band_bottom_eV": 0.69}}, "host_static_permittivity_in_r²SCAN_principal_values": [12.4, 12.4, 12.4], "r²SCAN": {"moments_and_shares": "within VASP's atomic spheres", "by_charge": {"+1": {"nearest_atoms_Å": {"Si": [2.41, 2.43, 2.45, 2.46, 2.72, 2.78], "Ge": [2.77, 2.77, 2.78, 2.78]}, "largest_move_of_a_host_atom_Å": 0.04, "the_cell's_moment_μB": 2, "moment_on_the_guest_μB": 1.69, "highest_filled_orbital": {"eV": -0.24, "percent_on_the_guest": 11}, "lowest_empty_orbital": {"eV": 0.73, "percent_on_the_guest": 74}}, "0": {"no_atom_moved_in_this_functional": true, "nearest_atoms_Å": {"Si": [2.39, 2.41, 2.44, 2.45, 2.67, 2.77], "Ge": [2.74, 2.75, 2.75, 2.75]}, "largest_move_of_a_host_atom_Å": 0.03, "the_cell's_moment_μB": 1, "moment_on_the_guest_μB": 1.12, "highest_filled_orbital": {"eV": 0.47, "percent_on_the_guest": 77}, "lowest_empty_orbital": {"eV": 0.97, "percent_on_the_guest": 50}}}}, "HSE06": {"moments_and_shares": "Hirshfeld's and Voronoi's, in our DFT code", "by_charge": {"+1": {"is_settled": false, "nearest_atoms_Å": {"Si": [2.43, 2.44, 2.46, 2.47, 2.73, 2.79], "Ge": [2.77, 2.77, 2.78, 2.78]}, "largest_move_of_a_host_atom_Å": 0.06, "the_cell's_moment_μB": 2, "moment_on_the_guest_μB": 1.79, "highest_filled_orbital": {"eV": -0.29, "percent_on_the_guest": 3}, "lowest_empty_orbital": {"eV": 1.34, "percent_on_the_guest": 8}}}}, "DD-RSH-CAM": {"moments_and_shares": "Hirshfeld's and Voronoi's, in our DFT code", "by_charge": {"+1": {"is_settled": false, "nearest_atoms_Å": {"Si": [2.44, 2.45, 2.47, 2.48, 2.74, 2.79], "Ge": [2.77, 2.77, 2.79, 2.78]}, "largest_move_of_a_host_atom_Å": 0.07, "the_cell's_moment_μB": 2, "moment_on_the_guest_μB": 1.95, "highest_filled_orbital": {"eV": -0.29, "percent_on_the_guest": 2}, "lowest_empty_orbital": {"eV": 1.27, "percent_on_the_guest": 7}}}}}, "structure": {"host": {"relaxed_in": "r²SCAN", "relaxed_by": "our DFT code", "cell": {"a": 3.886, "c": 5.493}, "sites": [["Ge", "1a", 0, 0, 0], ["Si", "1c", 0.5, 0.5, 0.5], ["Si", "2g", 0, 0.5, 0.2549]], "starting_structure": "an ordered model of a disordered alloy, made by putting other elements into a structure from the Materials Project or the Crystallography Open Database and relaxing it with the learned potential PET-OMat"}, "defect_in_r²SCAN": {"supercell_vectors_Å": [[-3.886, -7.771, -5.493], [3.886, -7.771, 5.493], [-7.771, 3.886, 5.493]], "the_16_nearest_atoms_from_the_guest_by_charge_Å": {"+1": [["Si", 1.97, 0.0, 1.39], ["Si", -1.99, 0.0, 1.39], ["Si", -0.01, -1.97, -1.46], ["Si", -0.01, 1.97, -1.46], ["Si", -0.01, 0.0, 2.72], ["Ge", 1.95, -1.96, -0.03], ["Ge", 1.96, 1.96, -0.03], ["Ge", -1.96, 1.96, -0.03], ["Ge", -1.97, -1.96, -0.02], ["Si", 0.0, 0.0, -2.78], ["Si", -0.01, 1.96, 4.05], ["Si", -0.01, -1.95, 4.05], ["Si", 1.93, 3.89, 1.38], ["Si", 1.92, -3.89, 1.38], ["Si", -1.96, 0.0, -4.12], ["Si", 1.95, 0.0, -4.12]], "0": [["Si", 1.95, -0.01, 1.37], ["Si", -1.98, 0.0, 1.37], ["Si", 0.0, -1.94, -1.47], ["Si", 0.0, 1.95, -1.47], ["Si", -0.01, 0.0, 2.67], ["Ge", 1.95, 1.93, -0.05], ["Ge", -1.95, 1.94, -0.04], ["Ge", 1.94, -1.95, -0.05], ["Ge", -1.95, -1.95, -0.04], ["Si", 0.0, 0.01, -2.77], ["Si", -0.01, -1.93, 4.03], ["Si", -0.01, 1.93, 4.03], ["Si", 1.92, 3.87, 1.36], ["Si", 1.92, -3.89, 1.37], ["Si", -1.93, 3.89, 1.35], ["Si", -1.94, -3.89, 1.37]]}}}, "notes": {"on all the methods": ["Charges from +3 to −3 were calculated, in a supercell of 48 atoms whose images lie 10.3 Å apart. There, at one mean-value k-point, away from Γ, VASP relaxed 90 defect structures with PBEsol, and then, with r²SCAN, the best at each charge that the defect held. A relaxation stops, often at its first step in the second functional, once it is predicted to gain under 4 meV more in the first or 8 meV in the second (16 after its first step), and that gain is counted. One that runs out of steps may have up to 50 meV left. The size correction (after Kumagai and Oba) uses a static permittivity of 12.4. Of the structures in PBEsol, 36 began from random places, at charges of +1, 0 and −1. Where PBEsol left other forms near the best there, the lowest few were relaxed in r²SCAN too. Last, six in PBEsol began from the best structure of a nearby charge. That stage, with its finds carried to nearby charges, lowered the first supercell's own state by 0.14 eV at −1. Since the first supercell's size can decide between close structures, one more of them, at a charge of 0, was relaxed in r²SCAN in a larger one too. No clearly lower state came of that.", "Only its likeliest places and some random ones were calculated, so a lower one may have been missed.", "A guest that takes a host atom's site, and leaves that atom between the others, can count as this defect too, but the search often misses such forms. The values aren't compared with those of the two as separate defects, which may cost less.", "Only the nearest neighbours are listed, so longer bonds may be left out.", "Every value leaves out spin–orbit coupling, which in r²SCAN narrows the host's gap by 0.04 eV (7%).", "The host was relaxed with its symmetry kept. On a coarser k-mesh that both codes took, VASP's gap with the supercell's PAW files differs from our DFT code's in HSE06 by +0.010 eV (+1.1%), and in DD-RSH-CAM by +0.031 eV (+3.5%).", "DD-RSH-CAM's share of exact exchange comes from the electronic permittivity in r²SCAN, and wasn't made self-consistent. Fitted to the screening in the random-phase approximation on r²SCAN's bands, its inverse range is 1.23 Å⁻¹.", "The search can still miss a lower structure. In 91 settled defects of a random sample, twelve further random starting structures at each charge that they held lowered the least energy at some Fermi level by over 0.1 eV in 11, in r²SCAN's first supercell. The median of those falls was 0.4 eV (17% of the gap), and the largest 1.9 eV. Counting unstable charges too, 27 of 424 states fell by over 0.1 eV. This record's values include no such further random structures.", "At a charge of −1, the stage with random starts replaced the search's earlier state, for a gain of under 0.5 eV. That earlier state didn't go on to any larger supercell or hybrid, where it could be the lower. ", "To scale any error here, 0.1 eV is 11% of this crystal's gap in HSE06. The tests and other runs of ours that the methods' notes cite mostly used earlier builds of the programs."], "on r²SCAN": ["Aligned by the mean electrostatic potential, HSE06's valence-band top lies 0.23 eV below r²SCAN's, and its conduction-band bottom 0.12 eV above r²SCAN's, whose gap is 0.57 eV with the supercell's settings. Unless it is said below, a deep level stays put while those edges move, so its depth changes by that edge's shift.", "With r²SCAN, VASP also relaxed the states that are stable or nearly so in a larger supercell, of 96 atoms whose images lie 13.5 Å apart, and corrected them likewise. That changed their energies by 0.00 eV at +1, +0.04 eV at 0 and +0.06 eV at −1. In that cell they and the perfect crystal were last relaxed with four k-points in place of one, which by itself changed their energies by up to 0.05 eV. The results include those changes, while the structures and the relaxation that follows a capture are the first cell's. Any other charge takes the change of the nearest one that was repeated. Counting from the valence-band top, the first cell alone gave (+1/0) at 0.72 eV.", "No negative state was found to be stable in the gap (though the crossing (0/−1) lies only 0.03 eV inside the conduction band).", "At a charge of +1, with two unpaired electrons and 89% of the atoms' spin on one Co, it has 6 Si at 2.41 to 2.78 Å and 4 Ge at 2.77 Å. At a charge of 0, with one unpaired electron and 90% of the atoms' spin on one Co, it has 6 Si at 2.39 to 2.77 Å and 4 Ge at 2.75 Å.", "At a charge of −1 it or the atoms near it can rearrange, but the best such structure that was found misses being stable by 0.03 eV where it comes nearest: it has 5 Si at 2.26 to 2.34 Å and 1 Ge at 2.40 Å.", "These energies put the crystal 8 meV per atom above its competing phases of other formulas, which is within the functional's error, so it is taken as level with them, which narrows the chemical potentials' range or fixes them. From its element at 0 K, whatever else that would form, it costs 1.23 eV less.", "At a charge of 0 the defect can capture a hole from the valence-band top, which frees 0.77 eV. The atoms then move, by 0.8 amu^½ Å in mass-weighted distance, and give 0.07 eV to phonons, so the emission peaks at 0.70 eV. They relax too little within the cell for the phonons' energy to be told from noise, but by a classical estimate the band is 0.15 eV wide at half its height at 300 K. As it came, that energy is 37 meV, for a Huang–Rhys factor of 2.0, which is only for information. The two states' parabolas cross 1.6 eV up, which is the classical barrier to capture without light. Any error in HSE06's gap passes into these energies. This isn't the light of a transition within Co's own d or f shells, which wasn't calculated. With so little relaxation the barrier can't be told from noise either. In our tests of an earlier version of this method in GaN, emission peaks were 0.15 to 0.9 eV too low, or 4 to 26% of its gap.", "Where Co has a partly filled d or f shell, its levels are less sure, since r²SCAN misplaces such a shell.", "With the Fermi level at the valence-band top, the formation energy is 7.45 eV at a charge of −3. By these runs that charge is never stable, and in a larger cell the defect may not keep it.", "At a charge of −2, where it isn't stable, the last carriers may be the band's own, which only so small a cell holds near the defect.", "The chemical potentials rest on energies at 0 K in r²SCAN, by our DFT code, of the elements, the host and any competing phases, each relaxed within its symmetry and searched for lower magnetic states in small cells. Those phases were picked from lists of known and predicted crystals by earlier calculations and learned potentials' estimates, so one may have been missed. Unmeasured cells that seem to be only the host with a little of the guest weren't counted."], "on HSE06": ["Our DFT code then relaxed the perfect cell and six of the defect's structures in HSE06, on the same lattice. The perfect cell's atoms hardly moved. The valence-band top and the gap of 0.91 eV are HSE06's by our DFT code for the crystal's own cell, whose atoms were relaxed likewise, but on a k-mesh and with its symmetry kept. That narrowed the gap by 0.01 eV.", "At each structure's end our DFT code searched for a lower electronic state, with the net spin free. The atoms were held in that search, so it can miss a state that is lower only once they have moved. For the states that count it found none more than 0.03 eV lower.", "With r²SCAN, VASP also relaxed the states that are stable or nearly so in a larger supercell, of 96 atoms whose images lie 13.5 Å apart, and corrected them likewise. That changed their energies by 0.00 eV at +1, +0.04 eV at 0 and +0.06 eV at −1. In that cell they and the perfect crystal were last relaxed with four k-points in place of one, which by itself changed their energies by up to 0.05 eV. HSE06 wasn't run in that cell, and its energies at those charges are given the same changes. Any other charge takes the change of the nearest one that was repeated.", "As the Fermi level rises through the gap, the defect's charge goes from +1 to 0. (+1/0) isn't settled: at a charge of 0, a further electron may well be held like the one before it, but this method can't show by how much. It isn't known whether the defect can turn negative.", "Counting from the valence-band top, the study from r²SCAN's energies, in HSE06's gap of 0.92 eV on r²SCAN's structure, has (+1/0) at 0.77 eV.", "At a charge of +1, with two unpaired electrons and 89% of the atoms' spin on one Co, it has 6 Si at 2.43 to 2.79 Å and 4 Ge at 2.77 Å.", "At a charge of −1 it can rearrange, but the best such structure that was found misses being stable by 0.74 eV where it comes nearest: it has 5 Si at 2.25 to 2.33 Å and 1 Ge at 2.38 Å.", "The defect's own relaxation in HSE06 gained 0.01 eV at +1, 0.01 eV at 0, 0.01 eV at −1, 0.04 eV at −2 and 0.01 eV at −3.", "Where Co has a partly filled d or f shell, its levels are less sure, since its starting structures and spins come from semilocal functionals, and a hybrid too can misplace such a shell.", "These further numbers aren't settled. By HSE06's own states, at +1, 0, −1, −2 and −3, (+1/0) lies 0.20 eV inside the conduction band."], "on DD-RSH-CAM": ["Our DFT code then relaxed the perfect cell and six of the defect's structures in DD-RSH-CAM, on the same lattice. The perfect cell's atoms hardly moved. The valence-band top and the gap of 0.86 eV are DD-RSH-CAM's by our DFT code for the crystal's own cell, whose atoms were relaxed likewise, but on a k-mesh and with its symmetry kept. That narrowed the gap by 0.03 eV. DD-RSH-CAM's share of exact exchange falls from 100% at short range to 8% at long range, which is the inverse of the crystal's electronic permittivity, and is half way between at 0.4 Å.", "At each structure's end our DFT code searched for a lower electronic state, with the net spin free. The atoms were held in that search, so it can miss a state that is lower only once they have moved. At a charge of −1 the state that counts is that search's, with opposed moments and no net spin, and lies 1.79 eV below the state with no net spin from which the search began, which is part of its gain on relaxing. At a charge of −3 it found a state 1.24 eV lower, with a net moment of 0.0 μB, which isn't counted, since a carrier is in a band or a wide orbital there, which gains too much by exchange with itself in so small a cell.", "With r²SCAN, VASP also relaxed the states that are stable or nearly so in a larger supercell, of 96 atoms whose images lie 13.5 Å apart, and corrected them likewise. That changed their energies by 0.00 eV at +1, +0.04 eV at 0 and +0.06 eV at −1. In that cell they and the perfect crystal were last relaxed with four k-points in place of one, which by itself changed their energies by up to 0.05 eV. DD-RSH-CAM wasn't run in that cell, and its energies at those charges are given the same changes. Any other charge takes the change of the nearest one that was repeated.", "As the Fermi level rises through the gap, the defect's charge goes from +1 to 0. (+1/0) isn't settled: at a charge of 0, a further electron may well be held like the one before it, but this method can't show by how much. It isn't known whether the defect can turn negative.", "Counting from the valence-band top, the study from r²SCAN's energies, in HSE06's gap of 0.9 eV, has (+1/0) at 0.77 eV. That puts (+1/0) 0.15 eV below HSE06's conduction-band bottom.", "At a charge of +1, with two unpaired electrons and 93% of the atoms' spin on one Co, it has 6 Si at 2.44 to 2.79 Å and 4 Ge at 2.78 Å.", "In DD-RSH-CAM some of the charge is in a band at a charge of 0 and −2, so those are left out.", "The defect's own relaxation in DD-RSH-CAM gained 0.03 eV at +1, 1.83 eV at −1 and 0.02 eV at −3.", "Where Co has a partly filled d or f shell, its levels are less sure, since its starting structures and spins come from semilocal functionals, and a hybrid too can misplace such a shell.", "These further numbers aren't settled. A state at a charge of 0 isn't counted, since some of the charge is in a band. If it is counted, then by DD-RSH-CAM's own states, at +1, 0, −1, −2 and −3, (+1/0) lies 0.16 eV inside the conduction band. The energy of so spread an electron depends on the cell. At its one k-point, the perfect crystal's lowest empty level lies 0.57 eV above the conduction-band bottom, and the electron gains up to 0.16 eV by exchange with itself."]}, "run_times": ["HSE06 single point, with a search for lower states, in our DFT code (48 atoms): 99 s on 8 vCPUs (AMD EPYC).", "HSE06 relaxation, with a search for lower states, in our DFT code, 7 runs (48 to 49 atoms): 67 to 679 s each on 8 vCPUs (AMD EPYC, Intel Xeon).", "HSE06 band edges of the host in our DFT code, 2 runs (4 atoms): 6 s each on 16 vCPUs (AMD EPYC).", "HSE06 relaxation of the host's own cell in our DFT code (4 atoms): 11 s on 8 vCPUs (Intel Xeon).", "DD-RSH-CAM single point, with a search for lower states, in our DFT code (48 atoms): 122 s on 8 vCPUs (AMD EPYC).", "DD-RSH-CAM relaxation, with a search for lower states, in our DFT code, 7 runs (48 to 49 atoms): 116 to 8,003 s each on 8 vCPUs (AMD EPYC, Intel Xeon).", "DD-RSH-CAM band edges of the host in our DFT code, 2 runs (4 atoms): 6 to 7 s each on 16 vCPUs (AMD EPYC).", "DD-RSH-CAM relaxation of the host's own cell in our DFT code (4 atoms): 11 s on 8 vCPUs (AMD EPYC).", "HSE06 single point of a reference in our DFT code (2 atoms): 239 s on 8 vCPUs (AMD EPYC).", "r²SCAN single point, with a search for lower states, in our DFT code, 3 runs (48 to 49 atoms): 46 to 83 s each on 8 vCPUs (AMD EPYC, Intel Xeon).", "r²SCAN single point of a reference in our DFT code (2 atoms): 28 s on 8 vCPUs (AMD EPYC)."]}